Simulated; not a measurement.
{"formula": "Ba2MgAs2", "space_group": "Cmc2_1", "property": "point defect", "of": {"defect": "O on As's site", "site": ["As", "4a", 0, 0.168, 0.7135]}, "method": {"name": "HSE06 supercell at one k-point, with the atoms held where r²SCAN+rVV10 left them after a search in PBEsol, and corrected for its size", "program": "VASP 6.6.1, with our DFT code for the band gap and the permittivities, and pydefect 0.10.1 for the correction"}, "notes": ["Charges from +1 to −3 were calculated, in a supercell of 50 atoms whose images lie 12.1 Å apart. There, at one mean-value k-point, away from Γ, VASP relaxed 23 defect structures with PBEsol, and then, with r²SCAN+rVV10, the best at each charge that the defect held. A relaxation stops, often at its first step in the second functional, once it is predicted to gain under 4 meV more in the first or 8 meV in the second, and that gain is counted. One that runs out of steps may have up to 50 meV left. The size correction (after Kumagai and Oba) uses a static permittivity of 15.2 to 15.7 by axis. Of two sites it is on the one that is lowest at a charge of +1, by 0.17 eV in PBEsol. Its other charges were started only there, and on another site its levels may differ.", "Only the nearest neighbours are listed, so longer bonds may be left out.", "The remaining notes are on the crystal's structure and ground state.", "The gap in r²SCAN+rVV10 is typically 20 to 30% too narrow, by our tests."], "caution": "Some of these results are doubtful; see the notes after them.", "values": {"host_band_gap_eV": 1.46, "stable_charges": [1, 0], "transition_levels": [{"charges": "+1/0", "above_valence_band_eV": 1.33, "below_conduction_band_eV": 0.14}]}, "structure": {"cell": {"a": 4.58, "b": 17.3, "c": 8.138}, "sites": [["Ba", "4a", 0, 0.0422, 0], ["Ba", "4a", 0, 0.2037, 0.3275], ["Mg", "4a", 0, 0.4072, 0.1411], ["As", "4a", 0, 0.168, 0.7135], ["As", "4a", 0, 0.4437, 0.8031]], "relaxed_in": "r²SCAN+rVV10", "starting_structure": "a calculated one from the Open Quantum Materials Database"}, "ground_state": {"method": "r²SCAN+rVV10", "program": "our DFT code", "energy_above_hull_meV_per_atom": 0, "magnetic_order": "none"}, "notes_on_the_results": {"notes": ["VASP then ran HSE06 on four of the defect's structures and on the perfect cell, with the atoms held. Those are the states that were stable in r²SCAN or might become so, and the hybrid hasn't tested any other charge. The valence-band top is the perfect cell's highest level, moved by r²SCAN's step from its k-point to the true top, and the gap of 1.5 eV is HSE06's by our DFT code.", "As the Fermi level rises through the gap, the defect's charge goes from +1 to 0. (+1/0) lies 1.33 eV above the valence-band top and 0.14 eV below the conduction-band bottom. No negative state was found to be stable in the gap (though the crossing (0/−1) lies only 0.14 eV inside the conduction band).", "Counting from the valence-band top, the study from r²SCAN+rVV10's energies, in the same gap, has (+1/0) at 1.27 eV.", "At a charge of +1, it has 2 Mg at 2.07 Å and 2 Ba at 2.80 Å, where As had 2 Mg at 2.70 Å and 4 Ba at 3.19 to 3.32 Å (of which 2 Ba are now 4.25 to 4.29 Å away), and lies 1.0 Å off the site. At a charge of 0, with one unpaired electron and 55% of the atoms' spin on three Ba and one O, it has 2 Mg at 2.05 Å and 3 Ba at 2.78 to 2.87 Å, where As had 2 Mg at 2.70 Å and 4 Ba at 3.19 to 3.32 Å (of which 2 Ba are now 4.40 to 4.46 Å away), and lies 1.3 Å off the site.", "Another form of this crystal is 2 meV per atom lower, so this one may be unstable to a distortion that this supercell can't hold."], "on_the_method": {"known_error": "Twenty donors' levels were 0.13 eV from measured ones on average, but the eight deeper than 0.1 eV were 0.3 off and the worst 1.2."}}, "run_times": {"this_property": ["Our DFT code, r²SCAN single point, 2 runs (10 atoms): 12 s (36 k-points) and 25 s (144 k-points) on 4 vCPUs (AMD EPYC).", "Our DFT code, r²SCAN single point with band energies, 2 runs (10 atoms, 36 k-points): 18 s (bands at 17 k-points) and 36 s (bands at 62 k-points) on 4 vCPUs (AMD EPYC).", "Our DFT code, HSE06 single point with band energies (10 atoms, 48 k-points, bands at 2 k-points): 2.8 min on 16 vCPUs (AMD EPYC).", "Our DFT code, r²SCAN single point with band energies (10 atoms, 80 k-points, bands at 4 k-points): 18 s on 4 vCPUs (AMD EPYC).", "Our DFT code, r²SCAN DFPT Γ-point phonons, permittivity and Born charges with their ground state (10 atoms, 80 k-points, further k-points of its own for the field's response): 79 s on 16 vCPUs (AMD EPYC).", "pydefect, finite-size charge corrections, 27 runs: 2 to 3 s each on 4 vCPUs, summing to 62 s.", "Its runs, timed or not, include those on the perfect crystal, and the semilocal search for the defect's structures."]}}